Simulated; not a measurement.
{"formula": "Ce5CuSn3", "space_group": "P6_3/mcm", "property": "a calculation that gave no result", "of": {"calculation": "small strains"}, "method": {"name": "small strains, for the crystal as relaxed in r²SCAN", "program": "The DFT code for the ground state"}, "notes": ["The remaining notes are on the crystal's structure and ground state.", "r²SCAN leaves the 4f electron of trivalent Ce at the Fermi level, which can make an insulator a metal. A partly filled 4f shell has several states in r²SCAN, and a calculation can end in one that is up to 0.1 eV per atom above the lowest.", "r²SCAN can give a metal moments that are too large, or that the real one lacks, and can choose the wrong order."], "structure": {"cell": {"a": 9.583, "c": 6.6}, "sites": [["Ce", "4d", "1/3", "2/3", 0], ["Ce", "6g", 0.2698, 0, 0.25], ["Cu", "2b", 0, 0, 0], ["Sn", "6g", 0.622, 0, 0.25]], "relaxed_in": "r²SCAN", "starting_structure": "a calculated one from the Materials Project"}, "ground_state": {"method": "r²SCAN", "program": "dft", "energy_above_hull_meV_per_atom": 48, "magnetic_order": "ferromagnetic"}, "notes_on_the_results": {"notes": ["A strained cell's electrons did not reach self-consistency."]}, "run_times": {"this_calculation": ["r²SCAN relaxation in a fixed cell for the elastic constants, 2 runs (18 atoms, 490 k-points, spin-polarised): 8.1 min (2 steps) and 11 min (5 steps) on 16 vCPUs (AMD EPYC).", "r²SCAN relaxation in a fixed cell for the elastic constants, with its SCF unconverged, 7 runs (18 atoms, 490 k-points, spin-polarised): 25 to 71 min each on 16 vCPUs (AMD EPYC), summing to 4.5 h.", "Together these used 77 vCPU-hours."]}}